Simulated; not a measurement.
{"formula": "TiFe6Al6", "space_group": "Immm", "property": "a calculation that gave no result", "of": {"calculation": "magnetocrystalline anisotropy", "settings": {"functional": "r2SCAN", "self-consistent": false}}, "method": {"name": "magnetocrystalline anisotropy, for the crystal as relaxed in r²SCAN", "program": "dft"}, "notes": ["The remaining notes are on the crystal's structure and ground state.", "r²SCAN can give a metal moments that are too large, or that the real one lacks, and can choose the wrong order."], "structure": {"cell": {"a": 4.896, "b": 8.423, "c": 8.46}, "sites": [["Ti", "2a", 0, 0, 0], ["Fe", "4h", 0, 0.2584, 0.5], ["Fe", "8k", 0.25, 0.25, 0.25], ["Al", "4g", 0, 0.3275, 0], ["Al", "4i", 0, 0, 0.3402], ["Al", "4j", 0.5, 0, 0.1779]], "relaxed_in": "r²SCAN", "starting_structure": "a calculated one, made by putting other elements into a structure from the Materials Project or the Crystallography Open Database and relaxing it with the learned potential PET-OMat"}, "ground_state": {"method": "r²SCAN", "program": "dft", "energy_above_hull_meV_per_atom": 0, "magnetic_order": "ferromagnetic"}, "notes_on_the_results": {"notes": ["The anisotropy is not settled, since the spins' response to spin–orbit coupling comes out unstable. An unstable response may be the method's fault, or the calculated collinear order may be no minimum."]}, "run_times": {"this_calculation": ["r²SCAN single point with force-theorem magnetic anisotropy, stopped by an error, 3 runs (13 atoms, 360 k-points, spin-polarised): 45 s to 2.3 min each on 16 vCPUs (AMD EPYC), summing to 4.0 min."]}}